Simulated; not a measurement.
{"formula": "Ba2Zn4GaAl3", "space_group": "P-4m2", "property": "relaxed structure and formation energy", "method": {"name": "r²SCAN", "program": "dft", "known_error": "On alloys and other crystals with few anions or none in our tests, it missed measured formation enthalpies by 0.05 eV per atom and volumes by 1.5% on average. Its competing phases and elements may have used any of our builds. Put on one zero, their energies agreed within 0.13 meV per atom in nine of ten, but about one magnetic run in fifty ended in another state."}, "notes": ["A learned potential took the relaxation's first steps, and DFT finished it. No distortion of lower symmetry was looked for, except any that an order of spins or orbitals brings, so the crystal may be unstable against one.", "The hull is built from a list of measured and predicted phases of these elements, in the same method. Most of those were relaxed by a learned potential and then loosely by DFT, which in a few left the potential's cell as it was.", "The states at the Fermi level are averaged over about 0.1 eV.", "A label such as Zn1 counts that element's sites, in the structure's order.", "The formation energy is relative to bcc Ba, hcp Zn, α-Ga and fcc Al.", "Our list of phases has no other structure of this formula, so none was compared."], "values": {"formation_energy_eV_per_atom": -0.27, "energy_above_hull_meV_per_atom": 59, "cohesive_energy_eV_per_atom": 2.63, "band_gap_eV": 0.0, "states_at_fermi_level_per_eV_per_atom": 0.45, "unenhanced_sommerfeld_coefficient_mJ_per_K2_per_mol_of_atoms": 1.05, "density_g_per_cm3": 5.09, "volume_Å3_per_atom": 22.43, "magnetic_order": "none", "dimensions_of_bonding": 3, "is_polar": false, "nearest_neighbours_Å": {"Zn–Al": 2.63, "Zn–Ga": 2.67, "Ba–Zn": 3.45}, "neighbours": {"Ba": "8 Zn (4 at 3.45 and 4 at 3.57 Å), 6 Al (4 at 3.47 and 2 at 3.57 Å) and 2 Ga at 3.57 Å", "Zn1 and Zn2": "4 Al at 2.63 Å, 4 Zn at 3.18 Å and 4 Ba at 3.57 Å [distorted cuboctahedron]", "Zn3": "2 Ga at 2.67 Å, 3 Al (2 at 2.67 and 1 at 2.73 Å) and 4 Ba at 3.45 Å", "Ga": "4 Zn at 2.67 Å, 4 Al at 3.18 Å and 4 Ba at 3.57 Å [distorted cuboctahedron]", "Al1": "4 Zn at 2.67 Å, 4 Ga at 3.18 Å and 4 Ba at 3.57 Å [distorted cuboctahedron]", "Al2": "5 Zn (4 at 2.63 and 1 at 2.73 Å) and 4 Ba at 3.47 Å"}, "lowest_mixture_of_other_formulas": [{"formula": "BaZnGaAl2", "space_group": "I4mm", "share_of_atoms": 0.407, "formation_energy_eV_per_atom": -0.378, "structure_is_from": "OQMD"}, {"formula": "Ba2Zn9Al", "space_group": "C2", "share_of_atoms": 0.391, "formation_energy_eV_per_atom": -0.272, "structure_is_from": "our own calculations"}, {"formula": "BaZnAl3", "space_group": "I4mm", "share_of_atoms": 0.128, "formation_energy_eV_per_atom": -0.29, "structure_is_by_analogy": true}, {"formula": "Ba3Ga2Al3", "space_group": "P6_3/mmc", "share_of_atoms": 0.074, "formation_energy_eV_per_atom": -0.426, "structure_is_from": "the Materials Project"}], "energy_above_that_mixture_meV_per_atom": 59}, "structure": {"cell": {"a": 4.494, "c": 11.103}, "sites": [["Ba", "2g", 0, 0.5, 0.2498], ["Zn", "1a", 0, 0, 0], ["Zn", "1b", 0.5, 0.5, 0], ["Zn", "2g", 0, 0.5, 0.6299], ["Ga", "1c", 0.5, 0.5, 0.5], ["Al", "1d", 0, 0, 0.5], ["Al", "2g", 0, 0.5, 0.8761]], "relaxed_in": "r²SCAN", "before_relaxation": {"source": "a calculated one from the Alexandria database", "space_group": "P-4m2", "cell": {"a": 4.544, "c": 11.117}, "sites": [["Ba", "2g", 0, 0.5, 0.2491], ["Zn", "1a", 0, 0, 0], ["Zn", "1b", 0.5, 0.5, 0], ["Zn", "2g", 0, 0.5, 0.6308], ["Ga", "1c", 0.5, 0.5, 0.5], ["Al", "1d", 0, 0, 0.5], ["Al", "2g", 0, 0.5, 0.8757]]}}, "notes_on_the_results": {"notes": ["No lower state came from starting with parallel spins."]}, "run_times": {"relaxation_and_ground_state": ["The learned potential PET-MAD, first guess at the structure, which DFT may not use (10 atoms): 12 s on 4 vCPUs (AMD EPYC).", "r²SCAN single point, 5 runs (10 atoms): from 9 s (144 k-points, light settings) to 24 s (384 k-points) on 4 vCPUs (AMD EPYC), summing to 90 s.", "r²SCAN relaxation (10 atoms, 196 k-points, 6 steps): 11 s on 16 vCPUs (AMD EPYC).", "r²SCAN single point with band energies (10 atoms, 196 k-points, bands at 121 k-points): 13 s on 16 vCPUs (AMD EPYC).", "Together these used 13 vCPU-minutes."]}}